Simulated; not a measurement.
{"formula": "CdGa4P4S", "space_group": "R3m", "property": "Bader charges", "method": {"name": "r²SCAN, with Bader's analysis of the density", "program": "our DFT code", "known_error": "In our tests on over 100 crystals, our DFT code's and VASP's mean charges of an element differed by 0.01 e in the median, and by about 0.3 e at most, in perchlorates, where our DFT code's match a calculation with all the electrons."}, "notes": ["Sites are numbered by element in the order of the structure's list, and are given only where an element's atoms differ by 0.05 e or more.", "A Bader charge is not an oxidation state: in a salt it's usually smaller, and in an alloy it also counts how the atoms share the space.", "Our own script averages the atoms' charges, and gives any maximum of the density on a bond between two like atoms of a non-metal or metalloid to those atoms.", "The remaining notes are on the crystal's structure and ground state.", "The gap in r²SCAN is typically 20 to 30% too narrow, by our tests."], "structure": {"cell": {"a": 3.885, "c": 48.454}, "sites": [["Cd", "3a", 0, 0, 0], ["Ga", "3a", 0, 0, 0.1969], ["Ga", "3a", 0, 0, 0.4007], ["Ga", "3a", 0, 0, 0.5947], ["Ga", "3a", 0, 0, 0.7988], ["P", "3a", 0, 0, 0.0516], ["P", "3a", 0, 0, 0.2459], ["P", "3a", 0, 0, 0.4497], ["P", "3a", 0, 0, 0.8478], ["S", "3a", 0, 0, 0.6421]], "relaxed_in": "r²SCAN", "starting_structure": "a calculated one, made by putting other elements into a structure from the Materials Project or the Crystallography Open Database and relaxing it with the learned potential PET-OMat"}, "values": {"mean_charges_e": {"Cd": 0.81, "Ga": 0.94, "P": -0.9, "S": -0.95}, "charges_of_unlike_sites_e": {"Ga1": 0.91, "Ga2": 0.92, "Ga3": 1.02, "Ga4": 0.91}, "mean_basin_volumes_Å3": {"Cd": 20.3, "Ga": 14.8, "P": 26.3, "S": 26.4}}, "ground_state": {"method": "r²SCAN", "program": "our DFT code", "energy_above_hull_meV_per_atom": 21, "magnetic_order": "none"}, "run_times": {"this_property": ["Our DFT code, r²SCAN single point with Bader charges (10 atoms, 200 k-points): 13 s on 4 vCPUs (AMD EPYC)."]}}